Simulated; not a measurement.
{"material": "V(110) on SiC(110) (zinc blende structure)", "family": "metal films on ceramics with which they would react", "design": {"metal": "V(110)", "substrate": "SiC(110)"}, "interface": "V(110) on SiC(110) (zinc blende structure)", "metal_structure": "bcc", "model": "A clean film on a clean face, at 0 K. It is strained to a common cell with at least six of its atoms to a layer, and never to a smaller one or a multiple of that, even where the two lattices match, so it usually meets the face at many different sites. The work of adhesion is the work to part them, or twice the metal's surface energy if that is less. The contact angle follows from it by the Young–Dupré equation.", "method": "r²SCAN+rVV10 with PAW at 450 eV, in the DFT code. The learned potential PET-MAD searched for the face's reconstruction and the film's placing, and DFT relaxed the lowest that it found, with the ceramic's lower half held and the film's outer layers rigid. There is no dipole correction. Each material's crystal and surface energy, and an insulator's band edges, were calculated once beforehand, and aren't among this design's timed runs.", "check_against_measurements": {"summary": "This method failed its check. On 45 pairs that would react, changes in the work of adhesion were 1.3 J/m² from those of liquid drops, mostly read at second hand, where 0.45 was allowed and predicting none gives 0.94. Under half of the large changes had the right sign. The drops' works were divided by 0.78, for temperature. A real drop lies on the products of its reaction, while this film lies on the unreacted crystal. The angle was not scored, and the height and any barrier are unchecked.", "properties": {}}, "warnings": ["A barrier below about 1 eV may be no barrier at all, since r²SCAN's Fermi level stops near its own conduction edge, which lies up to 0.8 eV below HSE06's."], "work_of_adhesion_J_per_m2": 4.57, "work_to_part_J_per_m2": 4.57, "work_to_part_before_sides_relax_J_per_m2": 5.83, "work_to_part_by_PET_MAD_J_per_m2": 4.07, "given_back_as_sides_relax_J_per_m2": {"film": 0.2, "ceramic": 1.06}, "contact_angle_degrees": 56, "metal_surface_energy_J_per_m2": 2.92, "ceramic_surface_energy_mean_of_both_faces_J_per_m2": 3.4, "first_layer_above_highest_ceramic_atom_angstrom": 1.77, "first_layer_to_nearest_ceramic_atom": {"V–C": {"least_angstrom": 1.99, "mean_angstrom": 2.36, "film_atoms": 9, "film_atoms_near_the_least": 4, "near_means_within_angstrom": 0.35}, "V–Si": {"least_angstrom": 2.32, "mean_angstrom": 2.54, "film_atoms": 9, "film_atoms_near_the_least": 7, "near_means_within_angstrom": 0.35}}, "in_the_top_angstrom_of_a_cell_of_the_bare_face": "1 C and 1 Si", "area_angstrom2": 53.6, "film_principal_strains": [-0.0251, -0.0251], "angle_as_laid_between_film_shortest_in_plane_bond_and_face_shortest_repeat_degrees": 35.3, "k_mesh": [4, 4, 1], "electron_barrier_with_HSE06_edges_eV": 0.42, "ceramic_HSE06_gap_on_its_mesh_eV": 2.22, "barrier_range_over_the_middle_atoms_eV": 0.26, "barrier_definition": "The bulk's HSE06 conduction edge, lined up on the electrostatic potential at the slab's middle atoms, less the slab's r²SCAN+rVV10 Fermi level. The range is the span of those atoms' line-ups. That span is between single sites of a thin, relaxed slab, and isn't the mean's error. In 173 test designs the innermost atoms alone moved the mean by at most about 0.25 eV.", "bulk_HSE06_and_r2SCAN_edges_seconds_on_16_CPUs": 9, "structure_relaxed_by_PET_MAD": {"cell_angstrom": [[6.154, 4.352, 0.0], [-6.154, 4.352, 0.0], [0.0, 0.0, 27.161]], "elements": ["C", "C", "C", "C", "Si", "Si", "Si", "Si", "C", "C", "C", "C", "Si", "Si", "Si", "Si", "C", "C", "C", "C", "Si", "Si", "Si", "Si", "C", "C", "C", "C", "Si", "Si", "Si", "Si", "C", "C", "C", "C", "Si", "Si", "Si", "Si", "C", "C", "C", "C", "Si", "Si", "Si", "Si", "V", "V", "V", "V", "V", "V", "V", "V", "V", "V", "V", "V", "V", "V", "V", "V", "V", "V", "V", "V", "V", "V", "V", "V", "V", "V", "V", "V", "V", "V", "V", "V", "V", "V", "V", "V"], "positions_angstrom": [[4.622, 3.303, 5.5], [1.545, 3.303, 5.5], [-4.609, 3.303, 5.5], [-1.532, 3.303, 5.5], [-3.07, 4.153, 5.724], [0.007, 8.504, 5.724], [0.007, 4.153, 5.724], [3.084, 4.153, 5.724], [-3.073, 5.474, 7.006], [0.004, 1.123, 7.006], [0.004, 5.474, 7.006], [3.081, 5.474, 7.006], [-1.535, 6.537, 6.974], [1.542, 2.186, 6.974], [1.542, 6.537, 6.974], [-1.535, 2.186, 6.974], [4.616, 3.264, 8.569], [1.538, 3.264, 8.569], [-4.616, 3.264, 8.569], [-1.539, 3.264, 8.569], [-3.077, 4.352, 8.569], [0.0, 0.0, 8.569], [-0.0, 4.352, 8.569], [3.077, 4.352, 8.569], [-3.078, 5.449, 10.083], [0.008, 1.087, 10.133], [-0.007, 5.44, 10.119], [3.077, 5.441, 10.132], [-1.539, 6.542, 10.108], [1.547, 2.183, 10.093], [1.525, 6.519, 10.088], [-1.531, 2.157, 10.071], [4.618, 3.288, 11.68], [1.566, 3.288, 11.631], [-4.648, 3.26, 11.613], [-1.538, 3.278, 11.559], [-3.095, 4.318, 11.578], [-0.003, 0.032, 11.722], [0.012, 4.34, 11.663], [3.087, 4.391, 11.722], [-3.069, 5.333, 13.075], [-0.022, 1.151, 13.334], [0.019, 5.309, 13.265], [3.082, 5.479, 13.364], [-1.534, 6.434, 13.14], [1.627, 2.173, 13.126], [1.436, 6.578, 13.165], [-1.542, 2.295, 13.098], [2.685, 7.229, 15.129], [3.165, 9.718, 15.073], [4.579, 5.608, 15.188], [5.258, 8.33, 15.027], [5.973, 10.712, 15.186], [0.502, 8.623, 15.059], [7.041, 6.702, 15.345], [7.932, 9.101, 15.029], [9.939, 7.703, 15.223], [1.171, 6.748, 17.324], [1.81, 9.156, 17.352], [3.145, 5.277, 17.332], [3.872, 7.719, 17.298], [4.544, 10.139, 17.348], [5.236, 3.827, 17.35], [5.882, 6.247, 17.4], [6.585, 8.712, 17.333], [8.643, 7.232, 17.355], [2.488, 7.231, 19.556], [3.172, 9.648, 19.556], [4.539, 5.78, 19.556], [5.223, 8.198, 19.556], [5.907, 10.615, 19.556], [0.436, 8.681, 19.556], [7.274, 6.747, 19.556], [7.958, 9.165, 19.556], [10.009, 7.714, 19.556], [1.12, 6.747, 21.661], [1.804, 9.165, 21.661], [3.172, 5.297, 21.661], [3.855, 7.714, 21.661], [4.539, 10.132, 21.661], [5.223, 3.846, 21.661], [5.907, 6.264, 21.661], [6.59, 8.681, 21.661], [8.642, 7.231, 21.661]]}, "structure_relaxed_by_DFT": {"cell_angstrom": [[6.154, 4.352, 0.0], [-6.154, 4.352, 0.0], [0.0, 0.0, 27.161]], "elements": ["C", "C", "C", "C", "Si", "Si", "Si", "Si", "C", "C", "C", "C", "Si", "Si", "Si", "Si", "C", "C", "C", "C", "Si", "Si", "Si", "Si", "C", "C", "C", "C", "Si", "Si", "Si", "Si", "C", "C", "C", "C", "Si", "Si", "Si", "Si", "C", "C", "C", "C", "Si", "Si", "Si", "Si", "V", "V", "V", "V", "V", "V", "V", "V", "V", "V", "V", "V", "V", "V", "V", "V", "V", "V", "V", "V", "V", "V", "V", "V", "V", "V", "V", "V", "V", "V", "V", "V", "V", "V", "V", "V"], "positions_angstrom": [[4.622, 3.303, 5.5], [1.545, 3.303, 5.5], [-4.609, 3.303, 5.5], [-1.532, 3.303, 5.5], [-3.07, 4.153, 5.724], [0.007, 8.504, 5.724], [0.007, 4.153, 5.724], [3.084, 4.153, 5.724], [-3.073, 5.474, 7.006], [0.004, 1.123, 7.006], [0.004, 5.474, 7.006], [3.081, 5.474, 7.006], [-1.535, 6.537, 6.974], [1.542, 2.186, 6.974], [1.542, 6.537, 6.974], [-1.535, 2.186, 6.974], [4.616, 3.264, 8.569], [1.538, 3.264, 8.569], [-4.616, 3.264, 8.569], [-1.539, 3.264, 8.569], [-3.077, 4.352, 8.569], [0.0, 0.0, 8.569], [0.0, 4.352, 8.569], [3.077, 4.352, 8.569], [-3.08, 5.456, 10.078], [0.005, 1.1, 10.131], [-0.01, 5.448, 10.119], [3.074, 5.451, 10.129], [-1.542, 6.554, 10.114], [1.546, 2.192, 10.094], [1.521, 6.53, 10.09], [-1.536, 2.168, 10.069], [4.619, 3.307, 11.686], [1.563, 3.296, 11.626], [-4.657, 3.27, 11.612], [-1.545, 3.285, 11.554], [-3.098, 4.325, 11.574], [-0.004, 0.053, 11.733], [0.008, 4.341, 11.661], [3.079, 4.4, 11.723], [-3.064, 5.37, 13.035], [-0.013, 1.178, 13.349], [0.014, 5.292, 13.266], [3.066, 5.492, 13.354], [-1.533, 6.44, 13.132], [1.64, 2.197, 13.128], [1.427, 6.583, 13.162], [-1.571, 2.308, 13.09], [2.716, 7.123, 15.114], [3.152, 9.656, 15.019], [4.622, 5.542, 15.125], [5.252, 8.278, 15.017], [5.997, 10.655, 15.16], [0.54, 8.55, 15.036], [7.08, 6.656, 15.346], [7.933, 9.019, 14.992], [10.006, 7.652, 15.268], [1.191, 6.694, 17.312], [1.836, 9.092, 17.297], [3.176, 5.239, 17.298], [3.888, 7.664, 17.283], [4.57, 10.077, 17.316], [5.26, 3.775, 17.32], [5.909, 6.2, 17.374], [6.625, 8.648, 17.275], [8.656, 7.179, 17.336], [2.516, 7.177, 19.45], [3.2, 9.595, 19.45], [4.568, 5.727, 19.45], [5.252, 8.144, 19.45], [5.936, 10.562, 19.45], [0.465, 8.628, 19.45], [7.303, 6.694, 19.45], [7.987, 9.111, 19.45], [10.038, 7.661, 19.45], [1.149, 6.694, 21.554], [1.833, 9.111, 21.554], [3.2, 5.243, 21.554], [3.884, 7.661, 21.554], [4.568, 10.078, 21.554], [5.252, 3.793, 21.554], [5.936, 6.21, 21.554], [6.619, 8.628, 21.554], [8.671, 7.177, 21.554]]}, "notes_on_the_results": {"warnings": ["By PET-MAD's energies of known phases, these two would react, by 0.51 eV an atom. This is their contact before any new phase has grown."]}, "run_times": ["search of a film's placings with PET-MAD (84 atoms): 60 s on 16 vCPUs (AMD EPYC).", "r²SCAN+rVV10 relaxation of a slab, 5 runs (36 to 84 atoms): 36 to 216 s each on 16 vCPUs (AMD EPYC, Intel Xeon).", "r²SCAN+rVV10 levels of a slab (84 atoms): 86 s on 16 vCPUs (Intel Xeon)."]}